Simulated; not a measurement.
{"formula": "C14H10MnN6Ni", "space_group": "C2/m", "property": "electric field gradients and quadrupole couplings", "method": {"name": "r²SCAN+rVV10", "program": "our DFT code", "known_error": "In our tests on 74 crystals, none a known magnet or with a U, 83 quadrupole couplings lay typically 10% from the measured ones, but small ones can be far off, and in four salts with nearly degenerate d orbitals Fe's Mössbauer splittings were mostly 1.6 to 3 times too large."}, "notes": ["The gradients are for atoms at rest. Vzz is the tensor's principal value of largest size. A coupling is the size of eQVzz/h, for the isotope's tabulated quadrupole moment Q (Stone, IAEA, INDC(NDS)-0833, 2021). A site's number counts its element's sites in the structure's order.", "The gradient at Ni is less sure than the known error says. In our repeats of gradients over 0.3 × 10²¹ V/m² that passed our other checks, our DFT code's and VASP's sizes differed by over a quarter at 17 of 48 sites of Ni and 12 of 44 of Ir, against 4% of all others.", "The gradients are those of the magnetic state, whose order, uneven filling of the orbitals or slight distortion can give a site a gradient or an asymmetry that the structure's symmetry forbids. Where it makes a site's atoms differ, the largest is given. An NQR line leaves out the hyperfine field of that order, which would split it.", "Our tests had no ²H, and no ¹⁴N in a molecule. Where water or a CH₃, NH₃ or NH₄ group turns, a measured coupling is an average, and can be far smaller.", "The remaining notes are on the crystal's structure and ground state.", "Without a U, the gap in r²SCAN+rVV10 of a compound with moments on an open d shell can be several times too narrow.", "r²SCAN+rVV10 can choose the wrong magnetic order, or give one to a crystal that really has none."], "structure": {"cell": {"a": 15.488, "b": 7.238, "c": 6.935, "beta": 107.54}, "sites": [["Mn", "2a", 0, 0, 0], ["Ni", "2d", 0, 0.5, 0.5], ["C", "4i", 0.1553, 0, 0.7805], ["C", "4i", 0.2077, 0, 0.1279], ["C", "4i", 0.2427, 0, 0.7666], ["C", "4i", 0.2969, 0, 0.127], ["C", "4i", 0.3153, 0, 0.9433], ["C", "8j", 0.0277, 0.322, 0.341], ["N", "4i", 0.1379, 0, 0.9584], ["N", "8j", 0.0424, 0.21, 0.235], ["H", "4i", 0.097, 0, 0.6461], ["H", "4i", 0.1902, 0, 0.2679], ["H", "4i", 0.2539, 0, 0.6197], ["H", "4i", 0.3512, 0, 0.2694], ["H", "4i", 0.3844, 0, 0.9376]], "relaxed_in": "r²SCAN+rVV10", "starting_structure": "a measured one from the Crystallography Open Database"}, "values": {"sites": {"Mn": {"Vzz_1e21_V_per_m2": 1.28, "asymmetry": 0.77, "Vzz_axis": "along b", "isotope": "55Mn", "quadrupole_coupling_size_MHz": 10.2, "highest_NQR_line_MHz": 2.81}, "Ni": {"Vzz_1e21_V_per_m2": -3.72, "asymmetry": 0.03, "isotope": "61Ni", "quadrupole_coupling_size_MHz": 14.6, "highest_NQR_line_MHz": 7.29}, "C1": {"Vzz_1e21_V_per_m2": 3.03, "asymmetry": 0.77}, "C2": {"Vzz_1e21_V_per_m2": 3.06, "asymmetry": 0.72}, "C3": {"Vzz_1e21_V_per_m2": 2.83, "asymmetry": 0.15}, "C4": {"Vzz_1e21_V_per_m2": 2.9, "asymmetry": 0.16}, "C5": {"Vzz_1e21_V_per_m2": 4.12, "asymmetry": 0.03}, "C6": {"Vzz_1e21_V_per_m2": -5.59, "asymmetry": 0.06}, "N1": {"Vzz_1e21_V_per_m2": -7.51, "asymmetry": 0.2, "isotope": "14N", "quadrupole_coupling_size_MHz": 3.71, "highest_NQR_line_MHz": 2.97}, "N2": {"Vzz_1e21_V_per_m2": -6.37, "asymmetry": 0.25, "isotope": "14N", "quadrupole_coupling_size_MHz": 3.15, "highest_NQR_line_MHz": 2.56}, "H1": {"Vzz_1e21_V_per_m2": 2.78, "asymmetry": 0.07, "isotope": "2H", "quadrupole_coupling_size_MHz": 0.192, "highest_NQR_line_MHz": 0.148}, "H2": {"Vzz_1e21_V_per_m2": 2.82, "asymmetry": 0.09, "isotope": "2H", "quadrupole_coupling_size_MHz": 0.195, "highest_NQR_line_MHz": 0.151}, "H3": {"Vzz_1e21_V_per_m2": 2.93, "asymmetry": 0.06, "isotope": "2H", "quadrupole_coupling_size_MHz": 0.202, "highest_NQR_line_MHz": 0.155}, "H4": {"Vzz_1e21_V_per_m2": 2.85, "asymmetry": 0.07, "isotope": "2H", "quadrupole_coupling_size_MHz": 0.197, "highest_NQR_line_MHz": 0.151}, "H5": {"Vzz_1e21_V_per_m2": 2.83, "asymmetry": 0.05, "isotope": "2H", "quadrupole_coupling_size_MHz": 0.196, "highest_NQR_line_MHz": 0.149}}}, "ground_state": {"method": "r²SCAN+rVV10", "program": "our DFT code", "energy_above_hull_meV_per_atom": 228, "magnetic_order": "antiferromagnetic"}, "notes_on_the_results": {"notes": ["By Löwdin's projections, Mn's d orbitals hold 5.19 electrons, and dxy + dx²−y² − (dxz + dyz)/2 − dz² is +0.03, with z along the axis of Vzz. These counts move charge from anions to cations, so they compare only between sites with like neighbours, and to about 0.03 electron. A positive imbalance makes Vzz more positive, but uneven p orbitals, which aren't counted, often outweigh it.", "The remaining notes are on the crystal's structure and ground state.", "Its volume ends 7% smaller than in the measured structure from which it began. The calculation leaves out thermal and zero-point expansion."]}, "run_times": {"this_property": ["Our DFT code, r²SCAN+rVV10 single point with electric field gradients (64 atoms, 60 k-points, spin-polarised): 54 s on 16 vCPUs (AMD EPYC).", "Our DFT code, r²SCAN+rVV10 single point (64 atoms, 60 k-points, spin-polarised): 84 s on 16 vCPUs (AMD EPYC).", "Together these used 37 vCPU-minutes."]}}